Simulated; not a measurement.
{"formula": "Na2TlRuCl8", "space_group": "P2/m", "property": "magnetic ground state among collinear orders", "method": {"name": "r²SCAN+rVV10", "program": "dft", "known_error": "On insulators without a U in our tests, it told rightly whether a magnet has a net moment or is an antiferromagnet in 124 of 135, missed measured ordered moments by 0.4 μB on average, and gave an order to 9 of 22 that really have none. Its competing phases and elements may have used any of our builds. Put on one zero, their energies agreed within 0.13 meV per atom in nine of ten, but about one magnetic run in fifty ended in another state."}, "notes": ["The moments are spins alone, and a site's is that within a sphere whose radius is about 0.4 of its atom's shortest bond. That holds only a third to three quarters of a 4d or 5d ion's spin.", "A label such as Cl2 counts that element's sites, in the structure's order.", "The values with spin–orbit coupling rest on a further run, with no atom moved and the spins started along c. All the others leave it out.", "Without a U, the gap in r²SCAN+rVV10 of a compound with moments on an open d shell can be several times too narrow.", "The magnetic orders were compared without spin–orbit coupling, which is strong on Ru, and can change which is lowest."], "caution": "Some of these results are doubtful; see the notes after them.", "values": {"magnetic_order": "antiferromagnetic", "kind_of_order_is_decided_in_this_method": true, "net_moment_μB_per_formula_unit": 0.0, "site_moments_μB": {"Ru": [0.73, -0.73], "Cl2": [0.04, -0.04]}, "with_spin_orbit": {"sizes_of_spin_moments_μB": {"Ru": 0.72}}, "without_it_on_the_same_k_points": {"sizes_of_spin_moments_μB": {"Ru": 0.73}}, "list_of_orders": [{"order": "the ground state's order (spins opposed in all of the Ru–Ru pairs at 5.93 Å, all at 6.27 Å and all at 7.79 Å)", "energy_meV_per_magnetic_atom": -4.2}, {"order": "spins opposed in all of the Ru–Ru pairs at 5.93 Å, all at 6.27 Å and none at 7.79 Å", "energy_meV_per_magnetic_atom": -3.3}, {"order": "spins opposed in none of the Ru–Ru pairs at 5.93 Å, all at 6.27 Å and all at 7.79 Å", "energy_meV_per_magnetic_atom": -3.2}, {"order": "spins opposed in none of the Ru–Ru pairs at 5.93 Å, all at 6.27 Å and none at 7.79 Å", "energy_meV_per_magnetic_atom": -2.5}, {"order": "parallel spins", "energy_meV_per_magnetic_atom": 0}]}, "structure": {"cell": {"a": 5.927, "b": 7.794, "c": 6.269, "beta": 92.31}, "sites": [["Na", "2i", 0, 0.2618, 0], ["Tl", "1g", 0.5, 0, 0.5], ["Ru", "1h", 0.5, 0.5, 0.5], ["Cl", "2m", 0.2417, 0, 0.1664], ["Cl", "2n", 0.2712, 0.5, 0.1869], ["Cl", "4o", 0.2776, 0.279, 0.6417]], "relaxed_in": "r²SCAN+rVV10", "starting_structure": "a calculated one from the Alexandria database"}, "ground_state": {"method": "r²SCAN+rVV10", "program": "dft", "energy_above_hull_meV_per_atom": 40}, "notes_on_the_results": {"notes": ["By their coarse meshes of k-points, the list's energies can be several meV off.", "Spins are opposed in all of the Ru–Ru pairs at 5.93 Å and in all at 6.27 Å. The spins form alternating (1 1 −1) layers, 3.8 Å apart.", "This is the lowest state found from nine collinear starts. The list's distances and energies, per Ru, are from rougher runs with fewer k-points, on the structure relaxed from parallel spins. With the full k-points, and relaxed only where that promised a gain, this state lies 4.2 meV per Ru below parallel spins. Relaxing this order promised next to no gain, so its structure is the one to which the parallel start relaxed. The list leaves out further states, from −1.8 up."]}}